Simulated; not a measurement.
{"formula": "(H3O)NO3·2H2O", "space_group": "P2_12_12_1", "property": "Bader charges", "method": {"name": "r²SCAN+rVV10, with Bader's analysis of the density", "program": "our DFT code", "known_error": "In our tests on over 100 crystals, our DFT code's and VASP's mean charges of an element differed by 0.01 e in the median, and by about 0.3 e at most, in perchlorates, where our DFT code's match a calculation with all the electrons."}, "notes": ["Sites are numbered by element in the order of the structure's list, and are given only where an element's atoms differ by 0.05 e or more.", "A Bader charge is not an oxidation state: in a salt it's usually smaller, and in an alloy it also counts how the atoms share the space.", "Our own script averages the atoms' charges, and gives any maximum of the density on a bond between two like atoms of a non-metal or metalloid to those atoms.", "The remaining notes are on the crystal's structure and ground state.", "In a crystal of molecules, the gap in r²SCAN+rVV10 was typically 35 to 45% narrower than by G₀W₀ in our tests."], "caution": "The crystal's structure or ground state is in some doubt; see the notes after the results.", "values": {"mean_charges_e": {"N": 0.89, "H": 0.65, "O": -0.91}, "charges_of_unlike_sites_e": {"O1": -0.56, "O2": -1.25, "O3": -1.26, "O4": -1.24, "O5": -0.55, "O6": -0.59}, "mean_basin_volumes_Å3": {"N": 5.4, "H": 1.5, "O": 15.9}}, "structure": {"cell": {"a": 3.283, "b": 9.341, "c": 14.505}, "sites": [["N", "4a", 0.1761, 0.2258, 0.1667], ["H", "4a", 0.0595, 0.8181, 0.1651], ["H", "4a", 0.0491, 0.5324, 0.666], ["H", "4a", 0.1134, 0.9119, 0.5391], ["H", "4a", 0.1488, 0.2886, 0.6154], ["H", "4a", 0.16, 0.0904, 0.5548], ["H", "4a", 0.1777, 0.0179, 0.4491], ["H", "4a", 0.2907, 0.9276, 0.8041], ["O", "4a", 0.0235, 0.1098, 0.1914], ["O", "4a", 0.1129, 0.9507, 0.8564], ["O", "4a", 0.0437, 0.008, 0.5122], ["O", "4a", 0.1703, 0.7933, 0.1047], ["O", "4a", 0.1854, 0.7579, 0.587], ["O", "4a", 0.1948, 0.3296, 0.2222]], "relaxed_in": "r²SCAN+rVV10", "starting_structure": "a calculated one from the Materials Project"}, "ground_state": {"method": "r²SCAN+rVV10", "program": "our DFT code", "energy_above_hull_meV_per_atom": 0, "magnetic_order": "none"}, "notes_on_the_results": {"notes": ["The remaining notes are on the crystal's structure and ground state.", "Learned potentials relaxed some other structures of this formula and put them higher, and DFT didn't calculate them, so one may still be lower."]}, "run_times": {"this_property": ["Our DFT code, r²SCAN+rVV10 single point with Bader charges (56 atoms, 84 k-points): 31 s on 16 vCPUs (AMD EPYC)."]}}